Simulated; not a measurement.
{"formula": "ScRuSn", "space_group": "P4/nmm", "property": "plasma frequency and Fermi velocity", "method": {"name": "r²SCAN", "program": "The DFT code and BoltzTraP2 26.3.1", "known_error": "In our tests on 28 metals, its plasma frequencies missed the measured ones by 13% in the median and were mostly too high, most of all in the magnets Fe and FeSn, at 1.7 and 2.6 times the measured."}, "notes": ["BoltzTraP2 interpolated the bands from 168 irreducible k-points. The sums over the Fermi surface are at 300 K, without spin–orbit coupling. The plasma frequency is Drude's, unscreened. All electrons are taken to have one mean free path λ, which isn't calculated. Correlations that make electrons heavier are left out."], "caution": "The crystal's structure or ground state is in some doubt; see the notes after the results.", "values": {"plasma_frequency_eV": 3.58, "rms_fermi_velocity_1e5_m_per_s": 4.07, "resistivity_times_mean_free_path_1e-16_ohm_m2": 16.5, "lowest_plasma_frequency_eV": 2.66, "highest_plasma_frequency_eV": 3.96, "resistivity_times_mean_free_path_along_best_axis_1e-16_ohm_m2": 13.5, "resistivity_times_mean_free_path_along_worst_axis_1e-16_ohm_m2": 29.4}, "structure": {"origin_choice": 2, "cell": {"a": 4.389, "c": 6.39}, "sites": [["Sc", "2c", 0.25, 0.25, 0.2645], ["Ru", "2a", 0.75, 0.25, 0], ["Sn", "2c", 0.25, 0.25, 0.7516]], "relaxed_in": "r²SCAN", "starting_structure": "a calculated one from the Open Quantum Materials Database"}, "ground_state": {"method": "r²SCAN", "program": "dft", "energy_above_hull_meV_per_atom": 59, "magnetic_order": "none"}, "notes_on_the_results": {"notes": ["The plasma frequency is 3.96 eV in the ab plane and 2.66 along c, with a root mean square of 3.58. On their own k-mesh, these sums have 0.61 states per eV and atom at the Fermi level.", "The resistivity times λ is 13.5 × 10⁻¹⁶ Ω m² in the ab plane and 29.4 along c, with a harmonic mean of 16.5.", "The remaining notes are on the crystal's structure and ground state.", "The crystal lies 59 meV per atom above another structure of this formula, one from OQMD in space group I4/mmm."]}, "run_times": {"this_property": ["r²SCAN single point with band energies, 2 runs (6 atoms, 384 k-points): 12 s (bands at 72 k-points) and 14 s (bands at 168 k-points) on 4 vCPUs (Intel Xeon).", "r²SCAN single point with band energies (6 atoms, 384 k-points, bands at 320 k-points): 13 s on 16 vCPUs (Intel Xeon).", "BoltzTraP2, band interpolation and Boltzmann transport, 2 runs (6 atoms, 7 bands): 4 s (72 irreducible k-points) and 6 s (168 irreducible k-points) on 4 vCPUs (Intel Xeon).", "Together these used 5.9 vCPU-minutes."]}}